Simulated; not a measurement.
{"formula": "Tm", "space_group": "R-3m", "property": "optical response and colour of a metal", "method": {"name": "r²SCAN", "program": "our DFT code", "known_error": "In our tests on 21 metals, its reflectance near 633 nm missed the measured one by 4 percentage points in the median, but by 19 to 28 in copper, TiN and AuAl₂, and in an earlier test by 38 in VN."}, "notes": ["The spectrum is that of independent particles, without local fields or spin–orbit coupling. The free electrons' damping isn't calculated, but taken as 0.1 eV. The transitions between bands are smeared by 0.1 eV, and their lifetimes, which would smooth peaks and dips, are left out.", "A reflectance is a flat surface's at normal incidence, and the colour is that of its mirror reflection in daylight. They and ε are means over polarisations. The film is free-standing and has that mean ε, and the sunlight is AM1.5G. The sphere is far smaller than the wavelength, and a value for a range is a mean over photon energy. The dip is the lowest clear local minimum from 390 to 750 nm, and its place is only rough.", "These are the figures of the magnetic order that is given, and can change much with that order. The plasma energy and colour can be far off if the moments are false. The 4f electrons of Tm are held in the core, so every transition from or to them is missing.", "The lowest plasmon is taken as the first energy at which ε₁ rises through zero with an ε₂ under 2, or under 5 if that zero is sharp. The strongest peak of energy loss can lie far higher. Over 8 eV ε₁ often grazes zero, so the plasmon can be many eV wide, and another zero could have counted. Its energy hasn't been tested against measurement.", "The remaining notes are on the crystal's structure and ground state.", "A real form can lie above another if it is made at high pressure or temperature. DFT can also misrank two forms, as r²SCAN puts rutile above anatase, and hcp Co above bcc.", "Tm is calculated as trivalent, with its 4f electrons held in the core, so their moment and levels are left out. Its PAW file is pslibrary's, regenerated with an added f projector that was set by agreement with VASP.", "r²SCAN can give a metal moments that are too large, or that the real one lacks, and can choose the wrong order."], "structure": {"cell": {"a": 3.521, "c": 25.39}, "sites": [["Tm", "3a", 0, 0, 0], ["Tm", "6c", 0, 0, 0.2222]], "relaxed_in": "r²SCAN", "starting_structure": "a calculated one from the Materials Project"}, "values": {"unscreened_plasma_energy_of_free_electrons_eV": 2.96, "least_unscreened_plasma_energy_over_polarisations_eV": 1.63, "polarisation_of_plasmon_and_onset": "across c", "lowest_plasmon_eV": 12.52, "interband_onset_eV": null, "reflectance_percent": {"450 nm": 52, "550 nm": 52, "633 nm": 55, "650 nm": 55}, "permittivity_at_633_nm": {"ε1": -1.5, "ε2": 20}, "dip_in_reflectance": {"wavelength_nm": 530, "reflectance_percent": 51}, "interband_ε2": {"0.5 eV": 48, "0.75 eV": 33, "1 eV": 25, "1.25 eV": 23, "1.5 eV": 24, "2 eV": 19, "3 eV": 13, "5 eV": 3.4}, "plasmonic_quality_−ε1/ε2_at_633_nm": 0.08, "colour_CIELAB": {"L*": 78, "a*": 2, "b*": 0, "C*": 2}, "sunlight_absorbed_by_an_opaque_piece_percent": 45, "daylight_through_a_10_nm_film_percent": 26, "width_of_hyperbolic_range_eV": 0.08, "absorption_of_a_small_sphere_in_water_um2_per_um3": {"400 to 700 nm": 17, "700 to 1350 nm": 5.3}, "mean_interband_ε2_from_800_to_2500_nm": 29}, "ground_state": {"method": "r²SCAN", "program": "our DFT code", "energy_above_hull_meV_per_atom": 6, "magnetic_order_without_4f_moments": "antiferromagnetic"}, "notes_on_the_results": {"notes": ["The free electrons' plasma energy is 2.96 eV (3.4 across c and 1.6 along c). The plasmon is given for light polarised across c, where the crystal conducts best. That polarisation's ε₁ first rises through zero at 0.68 eV, but with an ε₂ of 20 that is too damped to count as a plasmon. The lowest zero that is sharp, or has little loss, is the plasmon at 12.52 eV. By axis, the lowest plasmons are: none under 8 eV (a zero at 0.68 eV is too damped) across c and 7.37 eV (a zero at 0.15 eV is too damped) along c.", "Up to 8 eV, the mean ε₂ of the transitions between bands has a local peak of 47 at 0.6 eV. For light polarised across c, the ε₂ of the transitions between bands is already over 1 at 0.3 eV, the lowest energy that is looked at, so no onset is given. A clear window, in which it stays under 1 just above the plasmon, is looked for only where the plasmon lies under 5 eV.", "At 633 nm, depending on the polarisation, it reflects 56% across c and 53% along c, a contrast of 3 points.", "Between 0.5 and 5 eV, a small sphere of it in water absorbs with its most prominent peak at 4.57 eV, where its cross-section for each volume is 127 μm² per μm³ and ε is −2.5 + 3.6i for the polarisation that absorbs most. The sphere's plasmon needs ε₁ near −3.5 and a small ε₂.", "From 0.3 eV, the lowest energy that is looked at, to 0.38 eV the crystal is hyperbolic: ε₁ is negative for one polarisation and positive for another, and in both larger in size than ε₂. The loss matters least at 0.30 eV, where ε is −77 + 46i across c and 84 + 33i along c. Its upper end is set by the negative ε₁, and just beyond it ε is −33 + 34i across c.", "The remaining notes are on the crystal's structure and ground state.", "The crystal lies 6 meV per atom above another structure of this formula, a measured one (COD 1540058) in space group P6_3/mmc."]}, "run_times": {"this_property": ["Our DFT code, r²SCAN single point with independent-particle optics (3 atoms, 2,700 k-points, 41 empty bands, k·p interpolation between the k-points, spin-polarised): 11 min on 4 vCPUs (AMD EPYC)."]}}